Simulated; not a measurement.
{"fragment": "Mo(PF3)", "formula": "MoPF3", "face": "β-Mo₂N(001)", "about": "Part of a network of reactions for the thermal atomic layer deposition of Mo2N on itself. The slab was cut from the crystal at rev-vdW-DF2's lattice (a = 4.244, c = 7.987 Å), and is 10.3 Å thick, with its lowest 67% of atoms held and Mo and N outermost. In rev-vdW-DF2 it had the lowest surface energy of 12 endings with the film's own formula, of 8 low-index faces that aren't polar, each in its smallest cell. In rev-vdW-DF2's tests of this slab with Cl, CO and an adatom, a finer k-mesh than the energies' moved an energy of adsorption by up to 0.03 eV (1.3%), a wider cell (where the site was the same) by 0.01 eV (0.4%), and more held layers by 0.01 eV (0.6%), where the percentages are of those energies' mean size. In rev-vdW-DF2 3.5% of the bulk crystal's phonon modes are imaginary, down to 125i cm⁻¹, so it may distort, though this slab didn't. By that functional's static energies this ending would take up more N wherever the film is stable, so a lone fragment here binds to a face that would probably be partly covered. Vibrations are taken on a rigid slab, so by the reduced mass the stretch of a bond to one of its N, other than H's, can be a quarter or more too low. The film is taken to be this form of the crystal, though it may grow in another, or be amorphous.", "method": "Plane-wave PAW DFT. rev-vdW-DF2 made the structures and vibrations, from starts that learned potentials proposed, and r²SCAN+rVV10, optB88-vdW and RPBE are single points on those structures. optB88-vdW is close kin to rev-vdW-DF2, so their agreement shows little, and RPBE has no dispersion, so it binds large fragments too weakly. A star marks what is adsorbed. Each fragment is alone in its cell on a clean face, where a film that grows is crowded and rough. Energies are electronic, with no zero-point energy unless they say so. The slab is Mo72N36, with its lowest 72 atoms held, in a cell of 1.08 nm² by 27.5 Å, with a dipole correction. Its k-mesh is 2×2 shifted for structures and 3×3 shifted for energies, which are extrapolated from a Gaussian smearing of 0.2 eV. Each energy had a search for lower electronic states. rev-vdW-DF2's also tested for a magnet, and the other methods have spin only where it found one. Free molecules and solids were relaxed in rev-vdW-DF2 too, in cells and meshes of their own, and each method has one cutoff for them and the slab. Atoms count as bonded within 1.22 times the sum of their covalent radii plus 0.1 Å, and hollows of different stacking aren't told apart. Wavenumbers are with the slab held still, so by the reduced mass the stretch of a bond to one of its atoms is too low, by up to about half where that atom is much the lighter.", "search": "The learned potential PET-MAD relaxed 112 starts, which were made by docking it at random sites. It then tried 96 changes to the lowest. Another learned potential relaxed 144 more starts. DFT relaxed 6 of the proposed structures. Its state came from none of those searches' starts, but from a second search or a saddle's descent.", "known_errors": ["Against 9 binding energies of H, O and small molecules on Ru, Rh and Ir, derived from measurements, the mean absolute error was 0.33 eV (29% of the mean size) in rev-vdW-DF2, 0.49 (43%) in r²SCAN+rVV10, 0.33 (29%) in optB88-vdW and 0.29 (25%) in RPBE. In rev-vdW-DF2, all of them were too strong. RPBE's error is mostly that of NH₃ and two alkanes, which it binds too weakly or not at all. In rev-vdW-DF2, 7 differences between them of over 0.2 eV (0.61 on average) were 25% off, and 100% had the right sign. So rev-vdW-DF2 missed our pass mark (0.2 eV and 25%, with differences under 50% off and 85% right in sign). Trends between faces are barely tested. No measured case had a halogen, a precursor or a large ligand, or was on Mo or a compound.", "In all 26 whole reactions that were checked against tabulated enthalpies (of metal halides, carbonyls and RuO₄), all four methods put the way from the gaseous precursor to the film too far uphill, by a mean 1.6 to 1.9 eV a molecule (47% to 57% of the mean size). Their spread doesn't show this error, and how it's shared among the steps is unknown.", "A random 75 early fragments were searched again, about three times as hard and from another seed. In rev-vdW-DF2 that found a state over 0.1 eV lower (3% of a mean formation energy) in 6 of them, by at most 0.8 eV. The larger ones among them had had about 50 to 65 starts on PET-MAD, where later ones have 112."], "first_starts_that_became_something_else_on_PET-MAD": {"Mo(PF2)* + F*": 15, "Mo(PF)F* + F*": 7, "Mo(PF2)F*": 4, "MoPF* + 2 F*": 4, "others": 4}, "formation_energy_eV": {"reaction": "Mo(solid) + 3 HF(g) + PH3(g) → Mo(PF3)* + 3 H2(g)", "rev-vdW-DF2": -1.11, "r²SCAN+rVV10": -1.35, "optB88-vdW": -1.34, "RPBE": 0.07, "range": "1.42 eV, 147% of their mean size (0.24 eV without RPBE)", "signs": "differ, but only by RPBE's"}, "in_rev-vdW-DF2": {"bonded": "Mo to 5 Mo; P to 2 Mo; F to 1 Mo", "bonds_to_the_slab_Å": {"Mo1–Mo(s)": [2.56, 2.56, 2.56, 2.57, 3.41], "P3–Mo(s)": [2.24, 3.1], "F5–Mo(s)": [2.45]}, "own_bonds_Å": {"Mo1–P3": 3.13, "F2–P3": 1.63, "P3–F4": 1.6, "P3–F5": 1.68}, "bader_charge_e": -0.48, "bader_charges_e": {"Mo1": 0.06, "F2": -0.81, "P3": 1.87, "F4": -0.81, "F5": -0.8}, "work_function_eV": {"clean": 4.15, "with_it": 4.3}, "d_band_centre_of_the_bonded_atoms_when_clean_eV": -0.33, "largest_move_of_a_slab_atom_Å": 0.26, "wavenumbers_cm-1": "37 53 66 92 106 172 176 200 214 315 340 470 579 694 757", "poses_and_their_eV_above_it_on_the_structures_mesh": [["Mo to 5 Mo; P to 2 Mo; F to 1 Mo", 0.0], ["Mo to 4 Mo; P to 1 Mo", 0.3], ["Mo to 5 Mo", 0.34]], "structure_Å": "Mo1 0.00 0.00 1.31; F2 1.97 1.13 3.29; P3 2.35 1.96 1.95; F4 2.41 3.38 2.71; F5 3.99 1.65 2.14; Mo(s) -0.09 -0.08 -2.10; Mo(s) -1.49 -1.45 -0.21; Mo(s) 1.52 1.52 -0.09; Mo(s) -1.46 1.44 -0.23; Mo(s) 1.40 -1.48 -0.23; Mo(s) 4.49 1.53 -0.26"}, "run_times": ["a search for a fragment's poses with the learned potential PET-MAD (113 atoms): 1,036 s on 16 vCPUs (AMD EPYC).", "relaxations with a learned potential, and not DFT (113 atoms): 41 s on one shared H100.", "rev-vdW-DF2 relaxation of a slab, 7 runs (108 to 113 atoms): 56 to 1,843 s each on 16 vCPUs (AMD EPYC, Intel Xeon).", "rev-vdW-DF2 single point on a slab, with a search for lower electronic states, 3 runs (108 to 113 atoms): 31 to 1,487 s each on 16 vCPUs (AMD EPYC, Intel Xeon).", "r²SCAN+rVV10 single point on a slab, with a search for lower electronic states, 2 runs (108 to 113 atoms): 227 to 412 s each on 16 vCPUs (AMD EPYC, Intel Xeon).", "optB88-vdW single point on a slab, with a search for lower electronic states, 2 runs (108 to 113 atoms): 66 to 95 s each on 16 vCPUs (AMD EPYC, Intel Xeon).", "RPBE single point on a slab, with a search for lower electronic states, 2 runs (108 to 113 atoms): 110 to 122 s each on 16 vCPUs (AMD EPYC, Intel Xeon).", "rev-vdW-DF2 force constants of an adsorbate by finite differences in the DFT code (113 atoms): 1,490 s on 16 vCPUs (Intel Xeon)."]}